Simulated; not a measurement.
{"formula": "Mo5CrGa2", "space_group": "P-4m2", "property": "magnetic moments under pressure", "method": {"name": "r²SCAN, from cells of slightly less and more volume with the shape and atoms relaxed, at 0 K", "program": "dft", "known_error": "In our tests of r²SCAN on three strongly magnetic metals, the net moment's fall with pressure was within 12% of the measured one in two of them, but three times too small in YFe₂, and in 29 crystals whose d ln m/d ln V was 1 or more, another meta-GGA found no magnetic order in half, and typically differed by a factor of two in the rest."}, "notes": ["The remaining notes are on the crystal's structure and ground state.", "r²SCAN puts the magnetic metals Cr, Fe and Co too low in energy beside many of their compounds, so one that has been made can seem unstable, most of all where that element is among its competing phases.", "r²SCAN can give a metal moments that are too large, or that the real one lacks, and can choose the wrong order."], "values": {"log_moment_slope_with_log_volume": 5.09, "hydrostatic_bulk_modulus_GPa": 216}, "structure": {"cell": {"a": 4.918, "c": 4.862}, "sites": [["Mo", "1a", 0, 0, 0], ["Mo", "4k", 0.2487, 0.5, 0.2462], ["Cr", "1d", 0, 0, 0.5], ["Ga", "2g", 0, 0.5, 0.7414]], "relaxed_in": "r²SCAN", "starting_structure": "a calculated one from the Open Quantum Materials Database"}, "ground_state": {"method": "r²SCAN", "program": "dft", "energy_above_hull_meV_per_atom": 59, "magnetic_order": "ferromagnetic"}, "notes_on_the_results": {"notes": ["With 2% less and more volume (steps of 0.02 in ln V), and the shape and atoms relaxed, in the same magnetic order, the pressure changes by +4.51 and −4.11 GPa, which is a bulk modulus of 216 GPa. Each 1% of volume changes a by 0.33% and c by 0.34%.", "The integral of the spin density's size, which is 0.35 μB per atom, changes by −10.51% when squeezed and by +9.87% when stretched, so d ln m/d ln V is 5.09. The net moment changes by −0.074 and +0.072 μB per formula unit."]}, "run_times": {"this_property": ["r²SCAN relaxation in a fixed cell, 5 runs (8 atoms, 686 k-points, spin-polarised): from 17 s (1 step) to 29 s (3 steps) on 16 vCPUs (AMD EPYC), summing to 2.0 min."]}}